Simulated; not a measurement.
{"formula": "BaAsSe3", "space_group": "P2_1/c", "property": "point defect", "of": {"defect": "P on Se's site", "site": ["Se", "4e", 0.3602, 0.5047, 0.2722]}, "method": {"name": "r²SCAN+rVV10 supercell at one k-point, searched from several starting structures in PBEsol, corrected for its size, and set against HSE06's band edges", "program": "VASP 6.6.1, with our DFT code for the band edges and the permittivity, and pydefect 0.10.1 for the correction", "known_error": "Twenty-four acceptors' levels were 0.26 eV from measured ones on average, and mostly too deep, and localised holes were up to 0.8 eV too deep; formation energies were 0.5 eV off for Schottky and Frenkel pairs, nearly all in halides, and a like calculation of neutral oxygen vacancies was 0.8 eV off."}, "notes": ["The remaining notes are on the crystal's structure and ground state.", "The gap in r²SCAN+rVV10 is typically 20 to 30% too narrow, by our tests."], "caution": "Some of these results are doubtful; see the notes after them.", "structure": {"cell": {"a": 7.187, "b": 8.158, "c": 12.392, "beta": 124.15}, "sites": [["Ba", "4e", 0.207, 0.1025, 0.2495], ["As", "4e", 0.1257, 0.614, 0.067], ["Se", "4e", 0.1269, 0.1938, 0.9536], ["Se", "4e", 0.2936, 0.7083, 0.965], ["Se", "4e", 0.3602, 0.5047, 0.2722]], "relaxed_in": "r²SCAN+rVV10", "starting_structure": "a calculated one from the Alexandria database"}, "values": {"host_band_gap_eV": 2.42, "stable_charges": [1, 0, -1], "transition_levels": [{"charges": "+1/0", "above_valence_band_eV": null, "below_conduction_band_eV": null}, {"charges": "0/-1", "above_valence_band_eV": 1.24, "below_conduction_band_eV": 1.18, "kind": "hole localised at the defect"}], "formation_energy_with_fermi_level_at_valence_band_top_eV": {"+1": 1.97, "0": 2.33, "-1": 3.56}, "formation_energy_with_fermi_level_in_mid_gap_eV": 2.33, "growth_for_these_energies": {"favours_the_defect": "most", "chemical_potentials_from_elements_at_0_K_eV": {"P": -0.92, "Se": 0.0}, "in_equilibrium_with": ["the phases into which the crystal would decompose, in its place", "elemental Se", "solid Ba₂As₂Se₅ from the Materials Project", "solid As₂Se₃ from the Materials Project", "solid Ba₂P₂Se₆ from the Materials Project"]}, "unpaired_electrons": {"+1": 0, "0": 1, "-1": 0}, "capture_of_a_carrier": {"charge_before": 0, "captures": "electron", "zero_phonon_line_eV": 1.18, "relaxation_energy_eV": 0.36, "mean_phonon_energy_meV": 31, "huang_rhys_factor": 11.6, "classical_barrier_to_nonradiative_capture_eV": 0.47, "emission_peak_if_radiative_eV": 0.82, "emission_width_at_300_K_eV": 0.34}}, "ground_state": {"method": "r²SCAN+rVV10", "program": "our DFT code", "energy_above_hull_meV_per_atom": 11, "magnetic_order": "none"}, "notes_on_the_results": {"notes": ["Charges from +1 to −1 were calculated, in a supercell of 60 atoms whose images lie 10.9 Å apart. There, at one mean-value k-point, away from Γ, VASP relaxed twelve defect structures with PBEsol, and then, with r²SCAN+rVV10, the best at each charge that the defect held. A relaxation stops, often at its first step in the second functional, once it is predicted to gain under 4 meV more in the first or 8 meV in the second, and that gain is counted. One that runs out of steps may have up to 50 meV left. The size correction (after Kumagai and Oba) uses a static permittivity of 9.6 to 11.0 by axis. Of three sites it is on the one that is lowest at a charge of −1, by 0.54 and 0.64 eV in PBEsol. Its other charges were started only there, and on another site its levels may differ.", "Aligned by the mean electrostatic potential, HSE06's valence-band top lies 0.28 eV below r²SCAN+rVV10's, and its conduction-band bottom 0.29 eV above r²SCAN+rVV10's, whose gap is 1.84 eV with the supercell's settings. Unless it is said below, a deep level stays put while those edges move, so its depth changes by that edge's shift.", "The level (+1/0) isn't settled, since if the localised hole comes out too deep, it comes out too near the valence band. The crossing (+1/−1) doesn't depend on that, and lies 0.80 eV above the valence-band top. At the level (0/−1) the hole is localised on and around one Se (one with 3 Ba and 1 P neighbours). Its energy is taken from the orbital that it empties, in the distorted cell with that orbital filled, since r²SCAN would spread it out, and moves with the valence-band top from r²SCAN to HSE06.", "At a charge of −1, it has 1 As at 2.26 Å and 1 Se at 2.31 Å, where Se had 1 As at 2.30 Å, and one Se atom has moved 1.1 Å towards the defect's site. At a charge of +1, it has 1 Se at 2.16 Å and 1 As at 2.33 Å, where Se had 1 As at 2.30 Å, and one Se atom has moved 1.6 Å towards the defect's site. At a charge of 0 the defect has the localised hole. 35% of its orbital is on one Se, with 34% on one P nearby. The Se's bond to P, of 2.31 Å, shortens by 0.14 Å, and its 3 bonds to Ba, of 3.28 to 4.00 Å, lengthen by between 0.11 and 0.18 Å. The Se moves 0.23 Å relative to those neighbours.", "These energies put the crystal 11 meV per atom above its competing phases of other formulas, which is within the functional's error, so it is taken as level with them, which narrows the chemical potentials' range or fixes them.", "At a charge of 0 the defect can capture an electron from the conduction-band bottom, which frees 1.18 eV. The atoms then move, by 4.7 amu^½ Å in mass-weighted distance, and give 0.36 eV to phonons, so the emission peaks at 0.82 eV. Of that relaxation, 0.09 eV is the correction for the cell's size, mostly for the ions' polarisation beyond it. The motion and its forces are only those within the cell. By the forces that set off that motion, the phonons' mean energy is 31 meV, and so the Huang–Rhys factor is 12. That makes the band 0.25 eV wide at half its height in the cold, and 0.34 eV at 300 K. The two states' parabolas cross 0.47 eV up, which is the classical barrier to capture without light. Any error in HSE06's gap passes into these energies. Stiff modes rule the phonons' mean energy, so the Huang–Rhys factor is a lower bound. The electron is taken from its band's edge, though by this method it first traps itself in this crystal, by perhaps 0.18 eV, which would lower the zero-phonon line by as much. In our tests in GaN, this method's emission peaks were 0.15 to 0.9 eV too low.", "These numbers aren't settled, and are only for information. Counted from the valence-band top, the runs put the level (+1/0) at 0.36 eV.", "Only the nearest neighbours are listed, so longer bonds may be left out. HSE06 often makes so wide a gap too narrow, by a few tenths of an eV or, in the widest, by over 2 eV, so levels may lie further from one edge or both than is given, and one just inside the true gap may be missed. The edges' error also passes into the formation energies of charged states, and of those with a shallow or localised carrier."]}, "run_times": {"this_property": ["Our DFT code, r²SCAN single point (20 atoms, 24 k-points): 21 s on 4 vCPUs (AMD EPYC).", "Our DFT code, r²SCAN single point (20 atoms, 72 k-points): 15 s on 16 vCPUs (AMD EPYC).", "Our DFT code, r²SCAN single point with band energies, 4 runs (20 atoms): from 12 s (36 k-points, bands at 4 k-points) to 21 s (24 k-points, bands at 36 k-points) on 16 vCPUs (AMD EPYC), summing to 71 s.", "Our DFT code, HSE06 single point with band energies (20 atoms, 24 k-points, bands at 5 k-points): 5.6 min on 32 vCPUs (AMD EPYC).", "Our DFT code, r²SCAN DFPT Γ-point phonons, permittivity and Born charges with their ground state (20 atoms, 24 k-points, further k-points of its own for the field's response): 2.4 min on 16 vCPUs (AMD EPYC).", "pydefect, finite-size charge corrections, 27 runs: 2 to 4 s each on 4 vCPUs (AMD EPYC), summing to 68 s.", "Its runs, timed or not, include those on the perfect crystal, and any on an element, but not those behind its hull of competing phases."]}}